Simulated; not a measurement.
{"formula": "Ag8Te2S", "space_group": "C2/m", "property": "Bader charges", "method": {"name": "r²SCAN, with Bader's analysis of the density", "program": "our DFT code", "known_error": "In our tests on over 100 crystals, our DFT code's and VASP's mean charges of an element differed by 0.01 e in the median, and by about 0.3 e at most, in perchlorates, where our DFT code's match a calculation with all the electrons."}, "notes": ["Sites are numbered by element in the order of the structure's list, and are given only where an element's atoms differ by 0.05 e or more.", "A Bader charge is not an oxidation state: in a salt it's usually smaller, and in an alloy it also counts how the atoms share the space.", "Our own script averages the atoms' charges, and gives any maximum of the density on a bond between two like atoms of a non-metal or metalloid to those atoms.", "Electrons between the atoms, as in an electride, count as an atom's unless the density has a maximum there.", "The values leave out spin–orbit coupling."], "values": {"mean_charges_e": {"Ag": 0.18, "Te": -0.32, "S": -0.76}, "charges_of_unlike_sites_e": {"Ag1": 0.18, "Ag2": 0.18, "Ag3": 0.07, "Ag4": 0.27}, "mean_basin_volumes_Å3": {"Ag": 19.6, "Te": 28.3, "S": 21.7}}, "structure": {"cell": {"a": 16.725, "b": 4.719, "c": 5.951, "beta": 91.44}, "sites": [["Ag", "4i", 0.1368, 0, 0.7659], ["Ag", "4i", 0.1428, 0, 0.2355], ["Ag", "4i", 0.296, 0, 0.9992], ["Ag", "4i", 0.4977, 0, 0.2539], ["Te", "4i", 0.3513, 0, 0.4995], ["S", "2a", 0, 0, 0]], "relaxed_in": "r²SCAN", "starting_structure": "a calculated one from the Alexandria database"}, "ground_state": {"method": "r²SCAN", "program": "our DFT code", "energy_above_hull_meV_per_atom": 98, "magnetic_order": "none"}, "run_times": {"this_property": ["Our DFT code, r²SCAN single point with Bader charges (11 atoms, 392 k-points): 25 s on 16 vCPUs (Intel Xeon)."]}}